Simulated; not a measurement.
{"formula": "KMn2O4", "space_group": "P-1", "property": "orbital make-up of the electronic states", "method": {"name": "r²SCAN+U (U = 1.7 eV on Mn), with Löwdin's projections of the states", "program": "our DFT code", "known_error": "In our tests on eleven compounds of Cr to Ni, VASP's U, which acts on other orbitals than our DFT code's, gave the d states 1 to 9 points more of the valence edge, in one made the lowest empty state another band's, and moved the d states' centre up by up to 0.4 eV and the anion's p down by up to 0.6 in the five where those were compared, while another choice of orbitals often changes a share by 10 to 60% of itself."}, "notes": ["Our DFT code projects the states on free atoms' orbitals, made orthogonal by Löwdin's method, and our own script averages over energy, so counts and shares are approximate.", "A shell's centre is the mean energy of the middle 80% of its filled states, over all its element's atoms, and its marks are the means around their 10% and 90% points. Its count includes its share of the bonds, so a formally empty shell has one too.", "What a shell has below the lowest energy that is counted, as in the 2s bands of N, O and F, is left out, so its count can be short.", "Energies are from the valence-band top, and states are counted down to −12 eV, or −17 for K 3p. A shell may have gaps between its marks, so its centre is a mean and needn't be a level. Weight in a distant band can pull a mark far out, and the centre too.", "The U lowers the filled states of the shell that it acts on and raises the empty ones, so these figures depend on its size.", "The shares of the highest filled and the lowest empty state are means over any states that are degenerate with them. Those within 0.3 eV can differ, since a flatter band nearby can outweigh that state.", "The rest of the states lies in shells that aren't named, such as most elements' outer s, or in no orbital, as between the atoms. Most metals' empty p shells aren't projected on, so their neighbours' counts and shares take in part of that weight.", "The remaining notes are on the crystal's structure and ground state.", "In our tests on oxides, the gap in r²SCAN with a U missed measured ones by 0.5 eV on average, and was about as often too wide as too narrow.", "r²SCAN+U can choose the wrong magnetic order, or give one to a crystal that really has none."], "caution": "The crystal's structure or ground state is in some doubt; see the notes after the results.", "values": {"filled_shells": {"K 3p": {"electrons_per_atom": 5.9, "centre_eV": -13.33, "lower_mark_eV": -14.0, "upper_mark_eV": -13.0}, "Mn 3d": {"electrons_per_atom": 4.9, "centre_eV": -4.47, "lower_mark_eV": -6.6, "upper_mark_eV": -1.8}, "O 2p": {"electrons_per_atom": 5.0, "centre_eV": -3.86, "lower_mark_eV": -6.1, "upper_mark_eV": -2.0}}, "shares_within_0.3_eV_of_the_valence_band_top_percent": {"O 2p": 52, "Mn 3d": 44, "the rest": 4}, "shares_within_0.3_eV_of_the_conduction_band_bottom_percent": {"Mn 3d": 59, "O 2p": 35, "the rest": 6}, "shares_of_the_highest_filled_state_percent": {"O 2p": 57, "Mn 3d": 39, "the rest": 4}, "shares_of_the_lowest_empty_state_percent": {"Mn 3d": 57, "O 2p": 36, "the rest": 7}}, "structure": {"cell": {"a": 2.98, "b": 5.064, "c": 6.5, "alpha": 104.96, "beta": 91.25, "gamma": 93.48}, "sites": [["K", "1a", 0, 0, 0], ["Mn", "1f", 0.5, 0, 0.5], ["Mn", "1g", 0, 0.5, 0.5], ["O", "2i", 0.0251, 0.2081, 0.6545], ["O", "2i", 0.4653, 0.7408, 0.6638]], "relaxed_in": "r²SCAN+U (U = 1.7 eV on Mn)", "starting_structure": "a calculated one from the Materials Project"}, "ground_state": {"method": "r²SCAN+U", "program": "our DFT code", "energy_above_hull_meV_per_atom": 33, "magnetic_order": "antiferromagnetic"}, "notes_on_the_results": {"notes": ["The highest energy at which K 3p holds most of the states is −12.75 eV, and the next band begins 5.30 eV above that.", "The remaining notes are on the crystal's structure and ground state.", "The crystal lies 33 meV per atom above another structure of this formula, one built by analogy with a form of NaFe₂O₄, in space group Pmmn.", "The electrons with a U may settle in several states, and this is the lowest that a search found in this cell."]}, "run_times": {"this_property": ["Our DFT code, r²SCAN+U single point with density of states (14 atoms, 180 k-points, 1,188-point k-mesh for the density of states, spin-polarised): 2.5 min on 16 vCPUs (Intel Xeon)."]}}